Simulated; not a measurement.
{"formula": "NbPdAs2", "space_group": "Pnma", "property": "electric field gradients and quadrupole couplings", "method": {"name": "r²SCAN", "program": "dft", "known_error": "In our tests on 74 crystals, 83 quadrupole couplings of various elements lay typically 10% from the measured ones, and within 25% four times in five, though small ones can be far off."}, "notes": ["The gradients are for atoms at rest. Vzz is the tensor's principal value of largest size. A coupling is the size of eQVzz/h, for the isotope's tabulated quadrupole moment Q (Stone, IAEA, INDC(NDS)-0833, 2021). A site's number counts its element's sites in the structure's order."], "caution": "Some of these results are doubtful; see the notes after them.", "values": {"sites": {"Nb": {"Vzz_1e21_V_per_m2": -2.74, "asymmetry": 0.36, "isotope": "93Nb", "quadrupole_coupling_size_MHz": 21.2, "highest_NQR_line_MHz": 3.49}, "Pd": {"Vzz_1e21_V_per_m2": null}, "As1": {"Vzz_1e21_V_per_m2": 10.7, "asymmetry": 0.07, "Vzz_axis": "at 45° to its shortest bond (to Pd)", "isotope": "75As", "quadrupole_coupling_size_MHz": 80.1, "highest_NQR_line_MHz": 40.1}, "As2": {"Vzz_1e21_V_per_m2": 11.3, "asymmetry": 0.79, "Vzz_axis": "at 43° to its shortest bond (to Pd)", "isotope": "75As", "quadrupole_coupling_size_MHz": 85.2, "highest_NQR_line_MHz": 46.8}}}, "structure": {"cell": {"a": 5.855, "b": 3.55, "c": 12.906}, "sites": [["Nb", "4c", 0.0134, 0.25, 0.1699], ["Pd", "4c", 0.0261, 0.25, 0.4086], ["As", "4c", 0.1607, 0.25, 0.7014], ["As", "4c", 0.1749, 0.25, 0.9638]], "relaxed_in": "r²SCAN", "starting_structure": "a calculated one from the Alexandria database"}, "ground_state": {"method": "r²SCAN", "program": "dft", "energy_above_hull_meV_per_atom": 0, "magnetic_order": "none"}, "notes_on_the_results": {"notes": ["In 10²¹ V/m², Vzz comes out as −2.54 (asymmetry 0.21) at Pd. That isn't given as a value, since it's what is left of large parts that cancel, on which our codes have disagreed.", "By Löwdin's projections, As1's p orbital along the axis of Vzz holds 1.13 electrons, and the two across it 1.22 each on average; As2's p orbital along the axis of Vzz holds 1.09 electrons, and the two across it 1.21 each on average. These counts move charge from anions to cations, so they compare only between sites with like neighbours, and to about 0.03 electron. In our tests an imbalance of under 0.2 electron followed the gradient poorly.", "At Nb, a coarser mesh of k-points may change the gradient by up to a quarter, or by 0.04 × 10²¹ V/m² where it is small."]}, "run_times": {"this_property": ["r²SCAN single point with electric field gradients, 2 runs (16 atoms): 17 s (330 k-points) and 21 s (720 k-points) on 16 vCPUs.", "r²SCAN single point (16 atoms, 330 k-points): 24 s on 16 vCPUs (AMD EPYC).", "Together these used 17 vCPU-minutes."]}}